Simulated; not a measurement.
{"formula": "CuBrCl", "space_group": "Cm", "property": "effective masses", "method": {"name": "r²SCAN+rVV10 without spin–orbit coupling or phonons, as the bare bands' conductivity masses, averaged over each edge's carriers at 300 K", "program": "The DFT code and BoltzTraP2 26.3.1"}, "notes": ["The layers lie in the ab plane.", "A carrier's mass is the harmonic mean over directions.", "The distance to the next band is the least at one k-point, among the states within 0.1 eV of the edge.", "The masses are averaged over magnetic domains.", "The moments are held in their order, which a real crystal may have lost at 300 K. Another order, even of nearly the same energy, can halve or double a heavy mass.", "Values are capped at 50 mₑ. A heavier mass is only rough, and the interpolation's noise can make it far too light.", "The magnetic cell is 4 times as large as the crystal's primitive cell. That folds the bands, so the next band can be the same one, brought from another wavevector.", "The remaining notes are on the crystal's structure and ground state.", "Without a U, the gap in r²SCAN+rVV10 of a compound with moments on an open d shell can be several times too narrow.", "r²SCAN+rVV10 can choose the wrong magnetic order, or give one to a crystal that really has none."], "caution": "Some of these results are doubtful; see the notes after them.", "structure": {"cell": {"a": 6.969, "b": 3.379, "c": 6.886, "beta": 121.36}, "sites": [["Cu", "2a", 0, 0, 0], ["Br", "2a", 0.4939, 0, 0.7474], ["Cl", "2a", 0.509, 0, 0.2278]], "relaxed_in": "r²SCAN+rVV10", "starting_structure": "a calculated one from the Open Quantum Materials Database"}, "values": {"electron_mass_mₑ": 5.5, "electron_masses_by_direction_mₑ": {"along b": 3.6, "along c": 3.9, "normal to the bc plane": "over 50"}, "electron_mass_within_layers_mₑ": 5.7, "electron_density_of_states_mass_mₑ": 10, "effective_density_of_conduction_states_at_300_K_per_cm3": 8e+20, "distance_to_the_next_conduction_band_of_its_spin_eV": 0.0, "hole_mass_mₑ": 2.6, "hole_masses_by_direction_mₑ": {"along c": 1.6, "along b": 2.1, "normal to the bc plane": "over 50"}, "hole_mass_within_layers_mₑ": 3.0, "hole_density_of_states_mass_mₑ": 6.6, "effective_density_of_valence_states_at_300_K_per_cm3": 4.3e+20, "distance_to_the_next_valence_band_of_its_spin_eV": 0.11}, "ground_state": {"method": "r²SCAN+rVV10", "program": "dft", "energy_above_hull_meV_per_atom": 3, "magnetic_order": "antiferromagnetic"}, "notes_on_the_results": {"notes": ["Electrons: 3.64 mₑ along b, 3.94 along c and 75 normal to the bc plane, with a harmonic mean of 5.53. Within the layers the mass runs from 3.64 mₑ along b to 13.6 along a, with a harmonic mean of 5.74. Their density-of-states mass, with all bands and valleys, is 10.1 mₑ. At the edge's own wavevector, the next band of its spin lies 0.33 eV higher. Among the states within 0.1 eV of the edge, that vertical distance falls to zero.", "Holes: 1.57 mₑ along c, 2.07 along b and 62 normal to the bc plane, with a harmonic mean of 2.64. Within the layers the mass runs from 2.07 mₑ along b to 5.64 along a, with a harmonic mean of 3.02. Their density-of-states mass, with all bands and valleys, is 6.60 mₑ. At the edge's own wavevector, the next band of its spin lies 0.33 eV lower. Among the states within 0.1 eV of the edge, that vertical distance falls to about 0.11 eV.", "HSE06 puts a band edge in another valley, so the masses may differ from these.", "The gap of these bands, 0.91 eV, is well under HSE06's, 2.38, but HSE06 can overstate the gaps of such compounds, so either may be the nearer.", "The remaining notes are on the crystal's structure and ground state.", "In its magnetic order, a distortion shifts atoms by up to 0.01 Å, which is averaged out in the structure that is given."], "on_the_method": {"known_error": "We have no test on magnets or on bands as narrow as its electrons', whose masses depend strongly on the functional, and whose real carriers often hop as small polarons."}}, "run_times": {"this_property": ["r²SCAN+rVV10 single point with band energies, 6 runs (12 atoms, 216 k-points, spin-polarised): from 22 s (bands at 1 k-point) to 97 s (bands at 298 k-points) on 16 vCPUs, summing to 6.3 min.", "BoltzTraP2, band interpolation and Boltzmann transport (12 atoms, 12 bands, 631 irreducible k-points): 11 s on 4 vCPUs (Intel Xeon).", "Together these used 1.7 vCPU-hours."]}}